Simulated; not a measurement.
{"formula": "InAs", "space_group": "P6_3mc", "property": "point defect", "of": {"defect": "Mg on In's site"}, "method": {"name": "r²SCAN+rVV10 supercell at one k-point, searched from several starting structures in PBEsol, corrected for its size, and set against HSE06's band edges", "program": "VASP 6.6.1, with our DFT code for the band edges and the permittivity, and pydefect 0.10.1 for the correction", "known_error": "Twenty-four acceptors' levels were 0.26 eV from measured ones on average, and mostly too deep; formation energies were 0.5 eV off for Schottky and Frenkel pairs, nearly all in halides, and a like calculation of neutral oxygen vacancies was 0.8 eV off."}, "notes": ["Only the nearest neighbours are listed, so longer bonds may be left out."], "caution": "Some of these results are doubtful; see the notes after them.", "structure": {"cell": {"a": 4.291, "c": 7.054}, "sites": [["In", "2b", "1/3", "2/3", 0], ["As", "2b", "1/3", "2/3", 0.3743]], "relaxed_in": "r²SCAN+rVV10", "starting_structure": "a calculated one from the Open Quantum Materials Database"}, "values": {"host_band_gap_eV": 0.47, "stable_charges": [0, -1], "transition_levels": [{"charges": "0/-1", "above_valence_band_eV": 0.04, "below_conduction_band_eV": 0.43, "kind": "shallow acceptor"}], "formation_energy_with_fermi_level_at_valence_band_top_eV": {"0": 0.72, "-1": 0.76}, "formation_energy_with_fermi_level_in_mid_gap_eV": 0.53, "growth_for_these_energies": {"favours_the_defect": "most", "chemical_potentials_from_elements_at_0_K_eV": {"Mg": -1.26, "In": -0.64}, "in_equilibrium_with": ["solid Mg₃As₂ from the Materials Project", "solid MgAs₄ from the Materials Project"]}}, "ground_state": {"method": "r²SCAN+rVV10", "program": "our DFT code", "energy_above_hull_meV_per_atom": 7, "magnetic_order": "none"}, "notes_on_the_results": {"notes": ["Charges from +1 to −1 were calculated, in a supercell of 48 atoms whose images lie 11.1 Å apart. There, at one mean-value k-point, away from Γ, VASP relaxed six defect structures with PBEsol, and then, with r²SCAN+rVV10, the best at each charge that the defect held. A relaxation stops, often at its first step in the second functional, once it is predicted to gain under 4 meV more in the first or 8 meV in the second, and that gain is counted. One that runs out of steps may have up to 50 meV left. The size correction (after Kumagai and Oba) uses a static permittivity of 13.1 to 14.5 by axis, from our DFT code's perturbation theory with r²SCAN. That functional gives this crystal a direct gap of only 0.21 eV, so the permittivity is a rough one, from a coarse k-mesh that avoids the points of high symmetry.", "Aligned by the mean electrostatic potential, HSE06's valence-band top lies 0.14 eV below r²SCAN+rVV10's, and its conduction-band bottom 0.15 eV above r²SCAN+rVV10's, whose gap is 0.18 eV with the supercell's settings. Unless it is said below, a deep level stays put while those edges move, so its depth changes by that edge's shift.", "The level (0/−1) is shallow: no deeper state of its hole was found by a search that began in PBEsol, and a hydrogen-like model with a calculated band mass of 0.57 free-electron masses binds it by roughly 0.042 eV.", "At a charge of −1, it has 4 As at 2.57 Å, where In had 4 As at 2.63 Å.", "The remaining notes are on the crystal's structure and ground state.", "The crystal lies 7 meV per atom above another structure of this formula, a measured one (COD 1537448) in space group F-43m.", "In r²SCAN+rVV10, a gap as narrow as this crystal's is often half the real one, or less."]}, "run_times": {"this_property": ["Our DFT code, r²SCAN single point, 2 runs (4 atoms): 6 s (108 k-points) and 10 s (486 k-points) on 4 vCPUs (Intel Xeon).", "Our DFT code, r²SCAN single point with band energies, 3 runs (4 atoms): from 6 s (245 k-points, bands at 3 k-points) to 14 s (245 k-points, bands at 112 k-points) on 4 vCPUs, summing to 28 s.", "Our DFT code, HSE06 single point (4 atoms, 196 k-points): 16 s on 16 vCPUs (AMD EPYC).", "Our DFT code, HSE06 single point with band energies (4 atoms, 196 k-points, bands at 3 k-points): 43 s on 16 vCPUs (AMD EPYC).", "Our DFT code, r²SCAN DFPT permittivity and Born charges with their ground state (4 atoms, 75 k-points): 95 s on 4 vCPUs (AMD EPYC).", "Our DFT code, r²SCAN DFPT Γ-point phonons with their ground state (4 atoms, 75 k-points): 3.8 min on 4 vCPUs (AMD EPYC).", "pydefect, finite-size charge corrections, 5 runs: 2 s each on 4 vCPUs (Intel Xeon), summing to 10 s.", "Its runs, timed or not, include those on the perfect crystal, and any on an element, but not those behind its hull of competing phases."]}}